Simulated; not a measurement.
{"formula": "Bi2Ru2O7", "space_group": "Fd-3m", "property": "surface energy and work function", "of": {"face": "(1 1 0)", "termination": "half a plane of BiRu, with 2 O at 0.34 Å beneath it as cut"}, "method": {"name": "r²SCAN on a slab", "program": "dft"}, "notes": ["The cut leaves half of one plane on each side, and a face that ends in a whole plane can have very different values.", "The cut breaks 21.2 Bi–O (2.24 to 2.55 Å) and 7.9 Ru–O (1.99 to 2.00 Å) bonds per nm², for the two new faces together.", "The slab is bare and stoichiometric. A learned potential (PET-OMat) chose its cut and starting positions, from which r²SCAN relaxed it, with its middle held.", "The values leave out spin–orbit coupling.", "The remaining notes are on the crystal's structure and ground state.", "Without a U, r²SCAN can turn an insulating oxide or halide with moments into a metal.", "The magnetic orders were compared without spin–orbit coupling, which is strong on Ru, and can change which is lowest.", "r²SCAN can give a metal moments that are too large, or that the real one lacks, and can choose the wrong order."], "caution": "Some of these results are doubtful; see the notes after them.", "structure": {"origin_choice": 2, "cell": {"a": 10.333}, "sites": [["Bi", "16c", 0, 0, 0], ["Ru", "16d", 0.5, 0.5, 0.5], ["O", "8a", 0.125, 0.125, 0.125], ["O", "48f", 0.4221, 0.125, 0.125]], "relaxed_in": "r²SCAN", "starting_structure": "a calculated one from the Materials Project", "slab": {"atoms": 66, "thickness_A": 11.0, "surface_cell": {"a": 7.31, "b": 10.33, "gamma": 90.0}}}, "values": {"surface_energy_J_per_m2": null, "work_function_eV": null}, "ground_state": {"method": "r²SCAN", "program": "dft", "energy_above_hull_meV_per_atom": 8, "magnetic_order": "antiferromagnetic"}, "notes_on_the_results": {"notes": ["The slab, or the cell that it's set against, may not have kept the crystal's state of spins and orbitals. So its figures are unreliable, and none is given as a value.", "The remaining notes are on the crystal's structure and ground state.", "One compound that might be among its lowest competing phases, Bi₁₅Ru₁₆O₅₅ (from the Materials Project, space group Cm, with 172 atoms in its primitive cell), went uncalculated, so the energy above the hull may be too low.", "In its magnetic order, a distortion shifts atoms by up to 0.01 Å, which is averaged out in the structure that is given."], "on_the_method": {"known_error": "None applies, since it gives no value."}}, "run_times": {"this_property": ["The learned potential PET-OMat, first guess at the structure, which DFT may not use (22 atoms): 9 s on 4 vCPUs (AMD EPYC).", "The learned potential PET-OMat, screening and relaxations of candidate slabs, 4 runs: from 75 s (at most 96 atoms, 1 face) to 2.7 min (at most 96 atoms, 4 faces) on 16 vCPUs (AMD EPYC), summing to 7.4 min.", "r²SCAN relaxation in a fixed cell, 5 runs (spin-polarised, cell with vacuum): from 12 min (44 atoms, 25 k-points, 9 steps) to 2.7 h (66 atoms, 20 k-points, 26 steps) on 16 vCPUs (AMD EPYC), summing to 5.3 h.", "r²SCAN single point, 7 runs (spin-polarised): from 2.4 min (22 atoms, 704 k-points) to 43 min (66 atoms, 48 k-points, cell with vacuum) on 16 vCPUs, summing to 88 min.", "r²SCAN single point (66 atoms, 48 k-points, spin-polarised, cell with vacuum): 9.8 min on 32 vCPUs (Intel Xeon).", "r²SCAN single point with band energies (44 atoms, 64 k-points, bands at 20 k-points, spin-polarised, cell with vacuum): 79 min on 16 vCPUs (AMD EPYC).", "r²SCAN single point with band energies (66 atoms, 48 k-points, bands at 17 k-points, spin-polarised, cell with vacuum): 12 min on 32 vCPUs (AMD EPYC).", "Together these used 144 vCPU-hours.", "These runs were for 5 cuts of its faces together."]}}